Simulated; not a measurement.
{"formula": "Cu4Au5In", "space_group": "P4/mmm", "property": "band gap", "method": {"name": "HSE06, without phonons or spin–orbit coupling", "program": "dft", "known_error": "In our tests HSE06 closed several narrow gaps, of up to 0.3 eV, and an optical one of 0.75 eV. A zero can also be false where the real crystal has a lower symmetry."}, "structure": {"cell": {"a": 3.189, "c": 15.275}, "sites": [["Cu", "2g", 0, 0, 0.0939], ["Cu", "2g", 0, 0, 0.2806], ["Au", "1c", 0.5, 0.5, 0], ["Au", "2h", 0.5, 0.5, 0.1871], ["Au", "2h", 0.5, 0.5, 0.3765], ["In", "1b", 0, 0, 0.5]], "relaxed_in": "r²SCAN", "starting_structure": "a calculated one from the Alexandria database"}, "values": {"band_gap_eV": 0.0, "band_gap_with_spin_orbit_eV": null}, "ground_state": {"method": "r²SCAN", "program": "dft", "energy_above_hull_meV_per_atom": 35, "band_gap_eV": 0.0, "band_gap_with_spin_orbit_eV": 0.0, "magnetic_order": "none"}, "notes_on_the_results": {"notes": ["HSE06 with spin–orbit coupling wasn't run, since so plain a metal would have no gap with it either."]}, "run_times": {"this_property": ["HSE06 single point with band energies (10 atoms, 98 k-points, bands at 11 k-points): 27 s on 16 vCPUs (AMD EPYC)."]}}